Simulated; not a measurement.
{"formula": "ScAsO4", "space_group": "I4_1/amd", "property": "point defect", "of": {"defect": "interstitial O"}, "method": {"name": "HSE06 supercell at one k-point, with the atoms held where r²SCAN left them after a search in PBEsol, and corrected for its size", "program": "VASP 6.6.1, with our DFT code for the band gap and the permittivities, and pydefect 0.10.1 for the correction", "known_error": "This sort of defect wasn't checked systematically, but donors' levels deeper than 0.1 eV were 0.3 eV from measured ones on average, and anion vacancies' 0.5 eV."}, "notes": ["Charges from +4 to −2 were calculated, in a supercell of 72 atoms whose images lie 9.5 Å apart. There, at one mean-value k-point, away from Γ, VASP relaxed 24 defect structures with PBEsol, and then, with r²SCAN, the best at each charge that the defect held. A relaxation stops, often at its first step in the second functional, once it is predicted to gain under 4 meV more in the first or 8 meV in the second, and that gain is counted. One that runs out of steps may have up to 50 meV left. The size correction (after Kumagai and Oba) uses a static permittivity of 11.9 to 14.4 by axis.", "Each charge's spin was chosen at a k-point that splits degenerate levels, and in PBEsol unless another came close there, so a higher one may be the true one. Only its likeliest places were calculated, so a lower one may have been missed. Only the nearest neighbours are listed, so longer bonds may be left out.", "The remaining notes are on the crystal's structure and ground state.", "The gap in r²SCAN is typically 20 to 30% too narrow, by our tests."], "caution": "Some of these results are doubtful; see the notes after them.", "structure": {"origin_choice": 2, "cell": {"a": 6.725, "c": 6.119}, "sites": [["Sc", "4a", 0, 0.75, 0.125], ["As", "4b", 0, 0.25, 0.375], ["O", "16h", 0, 0.0631, 0.1918]], "relaxed_in": "r²SCAN", "starting_structure": "a calculated one from the Materials Project"}, "values": {"host_band_gap_eV": 6.0, "stable_charges": [3, 2, 1, 0, -2], "transition_levels": [{"charges": "+3/+2", "above_valence_band_eV": 0.29, "below_conduction_band_eV": 5.71}, {"charges": "+2/+1", "above_valence_band_eV": 1.42, "below_conduction_band_eV": 4.58}, {"charges": "+1/0", "above_valence_band_eV": 1.55, "below_conduction_band_eV": 4.45}, {"charges": "0/-2", "above_valence_band_eV": 2.98, "below_conduction_band_eV": 3.02}]}, "ground_state": {"method": "r²SCAN", "program": "our DFT code", "energy_above_hull_meV_per_atom": 0, "magnetic_order": "none"}, "notes_on_the_results": {"notes": ["VASP then ran HSE06 on seven of the defect's structures and on the perfect cell, with the atoms held. Those are the states that were stable in r²SCAN or might become so, and the hybrid hasn't tested any other charge. The valence-band top is the perfect cell's highest level, moved by r²SCAN's step from its k-point to the true top, and the gap of 6.0 eV is HSE06's by our DFT code.", "As the Fermi level rises through the gap, the defect's charge goes from +3 to +2, then +1, then 0, then −2. (+3/+2) lies 0.29 eV above the valence-band top and 5.71 eV below the conduction-band bottom. (+2/+1) lies 1.42 eV above the valence-band top and 4.58 eV below the conduction-band bottom. (+1/0) lies 1.55 eV above the valence-band top and 4.45 eV below the conduction-band bottom. (0/−2) lies 2.98 eV above the valence-band top and 3.02 eV below the conduction-band bottom. It takes more than one electron at once (negative U), and there the charge −1 lies 0.13 eV higher.", "Counting from the valence-band top, the study from r²SCAN's energies, in the same gap, has (+3/+2) at 0.20 eV; (+2/+1) at 1.34 eV; (+1/0) at 1.48 eV; (0/−2) at 2.84 eV.", "At a charge of −2, it has 2 As at 1.85 to 1.92 Å and 1 Sc at 2.27 Å, and 2 O atoms have moved 0.7 to 0.8 Å away from it. At a charge of 0, it has 1 O at 1.55 Å and 1 As at 1.79 Å, and one O atom has moved 0.7 Å away from it. At a charge of +1, with one unpaired electron and 61% of the atoms' spin on one O, it has 1 O at 1.38 Å. At a charge of +2, with two unpaired electrons and 89% of the atoms' spin on two O, it has 1 O at 1.25 Å, and one As atom has moved 1.0 Å away from it. At a charge of +3, with one unpaired electron and 82% of the atoms' spin on two O, it has 2 O at 1.33 to 1.43 Å, and one As atom has moved 1.3 Å away from it.", "At a charge of +2, HSE06 leaves a force of 1.8 eV/Å, net of any in the perfect cell, on an atom, so that state might gain up to some tenths of an eV by relaxing.", "That near the valence-band top, and at so high a charge, (+3/+2) may not lie in the gap at all, given the error of the correction for the cell's size.", "The charge +1 is stable by only 0.07 eV, which is within this method's error, so it may not be stable at all. In the study in r²SCAN, the last hole at a charge of +3 is bound hardly more deeply, if at all, than one that traps itself in the perfect crystal, which gains 0.54 eV with its self-interaction avoided. So it may belong or pass to the host, and that charge may not be stable. HSE06 often makes so wide a gap too narrow, by a few tenths of an eV or, in the widest, by over 2 eV, so levels may lie further from one edge or both than is given, and one just inside the true gap may be missed."]}, "run_times": {"this_property": ["Our DFT code, r²SCAN single point (12 atoms, 4×4×4 k-mesh): 9 s on 4 vCPUs (Intel Xeon Platinum 8488C).", "Our DFT code, HSE06 single point with band energies (12 atoms, 32 k-points, bands at 1 k-point): 15 s on 16 vCPUs (AMD EPYC).", "Our DFT code, r²SCAN single point with band energies (12 atoms, 5×5×5 k-mesh, bands at 4 k-points): 7 s on 4 vCPUs (AMD EPYC).", "Our DFT code, r²SCAN DFPT Γ-point phonons, permittivity and Born charges with their ground state (12 atoms, 4×4×4 k-mesh, further k-points of its own for the field's response): 42 s on 4 vCPUs (Intel Xeon 6975P-C).", "pydefect, finite-size charge corrections, 32 runs: 2 to 3 s each on 4 vCPUs, summing to 67 s.", "Its runs, timed or not, include those on the perfect crystal, and the semilocal search for the defect's structures."]}}